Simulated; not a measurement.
{"formula": "Zr2Fe2Ir2GaAl", "space_group": "P-4m2", "property": "magnetic ground state among collinear orders", "method": {"name": "r²SCAN", "program": "dft", "known_error": "On metals of V to Ni other than oxides and halides in our tests, it told rightly whether a magnet has a net moment or is an antiferromagnet in 82 of 96, made strong magnets' net moments 14% too large on average, and gave moments to 13 of 22 that have no magnetic order. Its competing phases and elements may have used any of our builds. Put on one zero, their energies agreed within 0.13 meV per atom in nine of ten, but about one magnetic run in fifty ended in another state."}, "notes": ["The moments are spins alone, and a site's is that within a sphere whose radius is about 0.4 of its atom's shortest bond.", "The values with spin–orbit coupling rest on a further run, with no atom moved and the spins started along c. All the others leave it out.", "r²SCAN puts the magnetic metals Cr, Fe and Co too low in energy beside many of their compounds, so one that has been made can seem unstable, most of all where that element is among its competing phases.", "Plain r²SCAN's moments in the antiferromagnetic metals that we tested were about right where the measured ones are large, but 1 to 2 μB too high where those are about 2 μB or less. Plain r²SCAN also gives moments, small or large, to many metals that have no magnetic order."], "caution": "Some of these results are doubtful; see the notes after them.", "structure": {"cell": {"a": 4.458, "c": 6.21}, "sites": [["Zr", "1a", 0, 0, 0], ["Zr", "1c", 0.5, 0.5, 0.5], ["Fe", "2g", 0, 0.5, 0.2518], ["Ir", "2g", 0, 0.5, 0.7421], ["Ga", "1b", 0.5, 0.5, 0], ["Al", "1d", 0, 0, 0.5]], "relaxed_in": "r²SCAN", "starting_structure": "a calculated one from the Open Quantum Materials Database"}, "values": {"magnetic_order": "antiferromagnetic", "kind_of_order_is_decided_in_this_method": true, "net_moment_μB_per_formula_unit": 0.0, "site_moments_μB": {"Fe": [2.56, -2.56], "Ir": [0.1, -0.1]}, "with_spin_orbit": {"sizes_of_spin_moments_μB": {"Fe": 2.56}}, "without_it_on_the_same_k_points": {"sizes_of_spin_moments_μB": {"Fe": 2.56}}, "list_of_orders": [{"order": "the ground state's order (spins opposed in all of the Fe–Fe pairs at 4.41 Å, all at 4.44 Å, none at 4.46 Å and none at 6.21 Å)", "energy_meV_per_magnetic_atom": -139}, {"order": "spins opposed in half of the Fe–Fe pairs at 4.41 Å, half at 4.44 Å, all at 4.46 Å and none at 6.21 Å", "energy_meV_per_magnetic_atom": -84}, {"order": "spins opposed in none of the Fe–Fe pairs at 4.41 Å, all at 4.44 Å, none at 4.46 Å and all at 6.21 Å", "energy_meV_per_magnetic_atom": -68}, {"order": "spins opposed in half of the Fe–Fe pairs at 4.41 Å, half at 4.44 Å, all at 4.46 Å and all at 6.21 Å", "energy_meV_per_magnetic_atom": -63}, {"order": "parallel spins", "energy_meV_per_magnetic_atom": 0}]}, "ground_state": {"method": "r²SCAN", "program": "dft", "energy_above_hull_meV_per_atom": 146}, "notes_on_the_results": {"notes": ["By their coarse meshes of k-points, the list's energies can be several meV off.", "Spins are opposed in all of the Fe–Fe pairs at 4.41 Å and in all at 4.44 Å. The spins form alternating (001) layers, 3.1 Å apart.", "This is the lowest state found from 12 collinear starts. The list's distances and energies, per Fe, are from rougher runs with fewer k-points, on one structure close to the final one. With the two compared states relaxed and with the full k-points, this state lies 141 meV per Fe below parallel spins. The list leaves out further states, from −29 up."]}}